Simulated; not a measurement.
{"formula": "Ba3SnP3", "space_group": "P2_1/c", "property": "band gap", "method": {"name": "HSE06, without phonons or spin–orbit coupling, but for the values that name the coupling", "program": "dft", "known_error": "In our tests on 150 semiconductors to which it gave 1 to 4 eV, HSE06 missed the measured gap by 0.3 eV on average, and was up to about 1 eV too narrow in ionic ones."}, "notes": ["HSE06's band edges were sought on its k-mesh, at points where the ground state's bands lie at or near their edges, and where its own levels pointed to a narrower gap. So a place that symmetry doesn't fix is usually taken from those bands, and is only rough.", "The change that spin–orbit coupling makes to the gap is from HSE06 made self-consistent with it.", "Coordinates of k are in the reciprocal axes of the conventional cell."], "values": {"band_gap_eV": 1.37, "gap_type": "indirect, but nearly direct", "valence_top_at": "near k = (0.09, 0, −0.29)", "conduction_bottom_at": "near k = (0.04, 0, −0.18)", "least_direct_gap_eV": 1.39, "least_direct_gap_at": "near k = (0.07, 0, −0.23)", "band_gap_with_spin_orbit_eV": 1.38, "least_direct_gap_with_spin_orbit_eV": 1.39}, "structure": {"cell": {"a": 8.819, "b": 12.697, "c": 8.625, "beta": 114.23}, "sites": [["Ba", "4e", 0.0001, 0.1648, 0.0088], ["Ba", "4e", 0.2321, 0.5696, 0.2016], ["Ba", "4e", 0.4396, 0.2053, 0.821], ["Sn", "4e", 0.3354, 0.5062, 0.8616], ["P", "4e", 0.1664, 0.1322, 0.433], ["P", "4e", 0.2574, 0.6972, 0.8749], ["P", "4e", 0.3407, 0.0314, 0.0806]], "relaxed_in": "r²SCAN+rVV10", "starting_structure": "a calculated one from the Materials Project"}, "ground_state": {"method": "r²SCAN+rVV10", "program": "dft", "energy_above_hull_meV_per_atom": 0, "band_gap_eV": 1.03, "band_gap_with_spin_orbit_eV": 1.03, "magnetic_order": "none"}, "notes_on_the_results": {"notes": ["At their nearest, the two edges' k-points lie 0.08 Å⁻¹ apart."]}, "run_times": {"this_property": ["HSE06 single point with band energies, 2 runs (28 atoms): 19 s (6 k-points, bands at 3 k-points) and 41 s (10 k-points, bands at 6 k-points) on 32 vCPUs (AMD EPYC).", "HSE06+SOC single point with band energies (28 atoms, 6 k-points, bands at 3 k-points): 6.1 min on 16 vCPUs (Intel Xeon).", "Together these used 2.2 vCPU-hours."]}}